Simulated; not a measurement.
{"formula": "Mg2PtGe2", "space_group": "C2/m", "property": "optical response and colour of a metal", "method": {"name": "r²SCAN", "program": "dft", "known_error": "In our tests on 21 metals, its reflectance near 633 nm missed the measured one by 4 percentage points in the median, but by 19 to 28 in copper, TiN and AuAl₂, and in an earlier test by 38 in VN."}, "notes": ["The spectrum is that of independent particles, without local fields or spin–orbit coupling. The free electrons' damping isn't calculated, but taken as 0.1 eV. The transitions between bands are smeared by 0.1 eV, and their lifetimes, which would smooth peaks and dips, are left out.", "A reflectance is a flat surface's at normal incidence, and the colour is that of its mirror reflection in daylight. They and ε are means over polarisations. The film is free-standing and has that mean ε, and the sunlight is AM1.5G. The sphere is far smaller than the wavelength, and a value for a range is a mean over photon energy. The dip is the lowest clear local minimum from 390 to 750 nm, and its place is only rough.", "The lowest plasmon is taken as the first energy at which ε₁ rises through zero with an ε₂ under 2, or under 5 if that zero is sharp. The strongest peak of energy loss can lie far higher. Over 8 eV ε₁ often grazes zero, so the plasmon can be many eV wide, and another zero could have counted. Its energy hasn't been tested against measurement."], "values": {"unscreened_plasma_energy_of_free_electrons_eV": 4.71, "least_unscreened_plasma_energy_over_polarisations_eV": 3.32, "polarisation_of_plasmon_and_onset": "in the direction in which the crystal conducts best", "lowest_plasmon_eV": 16.1, "interband_onset_eV": null, "reflectance_percent": {"450 nm": 52, "550 nm": 49, "633 nm": 49, "650 nm": 49}, "permittivity_at_633_nm": {"ε1": 4.9, "ε2": 18}, "dip_in_reflectance": {"wavelength_nm": 740, "reflectance_percent": 48}, "interband_ε2": {"0.5 eV": 49, "0.75 eV": 26, "1 eV": 17, "1.25 eV": 18, "1.5 eV": 16, "2 eV": 18, "3 eV": 18, "5 eV": 7.2}, "colour_CIELAB": {"L*": 76, "a*": 1, "b*": -2, "C*": 2}, "sunlight_absorbed_by_an_opaque_piece_percent": 44, "daylight_through_a_10_nm_film_percent": 24, "width_of_hyperbolic_range_eV": 0.0, "absorption_of_a_small_sphere_in_water_um2_per_um3": {"400 to 700 nm": 13, "700 to 1350 nm": 7.1}, "mean_interband_ε2_from_800_to_2500_nm": 23}, "structure": {"cell": {"a": 9.591, "b": 4.163, "c": 10.02, "beta": 114.59}, "sites": [["Mg", "4i", 0.0002, 0, 0.316], ["Mg", "4i", 0.1867, 0, 0.1162], ["Pt", "4i", 0.2807, 0, 0.6684], ["Ge", "4i", 0.3564, 0, 0.4466], ["Ge", "4i", 0.4677, 0, 0.109]], "relaxed_in": "r²SCAN", "starting_structure": "a calculated one from the Alexandria database"}, "ground_state": {"method": "r²SCAN", "program": "dft", "energy_above_hull_meV_per_atom": 27, "magnetic_order": "none"}, "notes_on_the_results": {"notes": ["The free electrons' plasma energy is 4.71 eV (5.7 along b, 4.8 at 54° from c and 3.3 at 30° from a). The plasmon is given for light polarised in the direction in which the crystal conducts best. That polarisation's ε₁ first rises through zero at 2.12 eV, but with an ε₂ of 13 that is too damped to count as a plasmon. The lowest zero that is sharp, or has little loss, is the plasmon at 16.10 eV.", "For light polarised in the direction in which the crystal conducts best, the ε₂ of the transitions between bands is already over 1 at 0.3 eV, the lowest energy that is looked at, so no onset is given. A clear window, in which it stays under 1 just above the plasmon, is looked for only where the plasmon lies under 5 eV.", "At 633 nm, by axis, ε is −1.7 + 14i along b, 2.5 + 21i nearly perpendicular to the ab plane and 14 + 19i at 7° from a. Depending on the polarisation, the reflectance runs from 43 to 54%, a contrast of 11 points.", "The absorption of a small sphere of it in water has no strong, clear peak between 0.5 and 5 eV, but rises to 74 μm² per μm³ by 5 eV. The sphere's plasmon needs ε₁ near −3.5 and a small ε₂.", "From 0.84 eV to 2.12 eV, ε₁ is negative for one polarisation and positive for another, and that is the widest of several such stretches. But to count as hyperbolic it has to be larger in size than ε₂ in both, and no such range is 0.05 eV wide. Within that stretch it comes nearest at 1.12 eV, where ε is −13 + 14i along b and 11 + 24i at 28° from c.", "The remaining notes are on the crystal's structure and ground state.", "The crystal's relaxation began in space group P-1 with 10 atoms in the primitive cell, and ended within 0.03 Å of the higher symmetry of space group C2/m."]}, "run_times": {"this_property": ["r²SCAN single point with independent-particle optics (10 atoms, 360 k-points, 180-point k-mesh for the optics, 132 bands, k·p interpolation between the k-points): 92 s on 16 vCPUs (AMD EPYC)."]}}